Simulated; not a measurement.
{"formula": "CaLaMg2Au4", "space_group": "R-3m", "property": "Bader charges", "method": {"name": "r²SCAN, with Bader's analysis of the density", "program": "our DFT code", "known_error": "In our tests on over 100 crystals, our DFT code's and VASP's mean charges of an element differed by 0.01 e in the median, and by about 0.3 e at most, in perchlorates, where our DFT code's match a calculation with all the electrons."}, "notes": ["A Bader charge is not an oxidation state: in a salt it's usually smaller, and in an alloy it also counts how the atoms share the space.", "Our own script averages the atoms' charges, and gives any maximum of the density on a bond between two like atoms of a non-metal or metalloid to those atoms.", "Electrons between the atoms, as in an electride, count as an atom's unless the density has a maximum there.", "The values leave out spin–orbit coupling."], "values": {"mean_charges_e": {"Ca": 1.41, "La": 1.62, "Mg": 1.52, "Au": -1.52}, "mean_basin_volumes_Å3": {"Ca": 13.8, "La": 22.5, "Mg": 7.2, "Au": 32.6}}, "structure": {"cell": {"a": 4.688, "c": 28.571}, "sites": [["Ca", "3a", 0, 0, 0], ["La", "3b", 0, 0, 0.5], ["Mg", "6c", 0, 0, 0.2549], ["Au", "6c", 0, 0, 0.1058], ["Au", "6c", 0, 0, 0.3901]], "relaxed_in": "r²SCAN", "starting_structure": "a calculated one from the Alexandria database"}, "ground_state": {"method": "r²SCAN", "program": "our DFT code", "energy_above_hull_meV_per_atom": 22, "magnetic_order": "none"}, "run_times": {"this_property": ["Our DFT code, r²SCAN single point with Bader charges (8 atoms, 578 k-points): 31 s on 4 vCPUs (Intel Xeon)."]}}